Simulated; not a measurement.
{"formula": "Al8SbAs7", "space_group": "F-43m", "property": "a dopant's or impurity's charge states, levels and formation energy", "of": {"defect": "Zr on Al's site", "site": ["Al", "16e", 0.6246, 0.6246, 0.6246]}, "series": ["Guests on Al's site in Al8SbAs7 (F-43m)", "Zr on Al's site in different crystals"], "results": {"r²SCAN": {"method": {"name": "r²SCAN supercell at one k-point, searched from several starting structures in PBEsol, corrected for its size, and set against HSE06's band edges, with the energies of the states that are stable or nearly so from a larger supercell of 128 atoms at four k-points", "program": "VASP 6.6.1 for the supercells and the alignment of the band edges, and our DFT code for the host's permittivities, gap in HSE06 and competing phases, with our own scripts for the search, the relaxations and the size correction", "known_error": "As it's run here, against 33 measured levels of 4d and 5d metals on a site (21 in Si or Ge), this method was 0.18 eV off on average, or 14% of the gap (35% at worst), and mostly too high, where guessing mid-gap is 26% off. Any that it didn't find in the gap (5) count as at its edge. That passed our mark. As it's run here, 16 levels of single donors were 0.12 eV from measured ones on average, or 39% of their mean depth. It gave no value for 4 more, which may be the harder ones. The tests of the method as it's run here weren't blind: the calculation, and our rules for which values count, were refined after results on those cases had been seen, though nothing was fitted to them. With earlier builds and no larger supercell, a blind test missed our pass mark on 20 donors, whose depths were 0.15 eV from measured ones on average (75% of the mean depth). Formation energies were checked only for 8 interstitial 3d metals in Si, and were 0.43 eV (16%) from measured ones on average, and mostly too low.", "formation_energies": "They are VASP's, all shifted by under 0.01 eV, which is our DFT code's difference from it on single points at a charge of +1, each with its own elements. That is because VASP's PAW files here are lighter."}, "values": {"host_band_gap_in_HSE06_eV": 1.65, "stable_charges": [1, 0], "further_charges_may_be_stable": true, "transition_levels": [{"charges": "+1/0", "rests_on": "the carrier's orbital in the distorted cell without it, which avoids self-interaction", "above_valence_band_eV": 1.14, "below_conduction_band_eV": 0.51, "kind": "electron localised at the defect"}], "formation_energy_with_fermi_level_at_valence_band_top_eV": {"+1": 1.12, "0": 2.26, "-1": 4.32}, "formation_energy_with_fermi_level_in_mid_gap_eV": 1.95, "growth_for_these_energies": {"favours_the_defect": "most", "chemical_potentials_from_elements_at_0_K_eV": {"Zr": -1.6, "Al": -0.17}, "in_equilibrium_with": ["the phases into which the crystal would decompose, in its place", "solid AlAs from the Materials Project", "solid ZrAs from the Materials Project"]}, "unpaired_electrons": {"+1": 0, "0": 1}, "capture_of_a_carrier": {"charge_before": 0, "captures": "hole", "zero_phonon_line_eV": 1.14, "relaxation_energy_eV": 0.1, "mean_phonon_energy_meV": null, "huang_rhys_factor": null, "classical_barrier_to_nonradiative_capture_eV": null, "emission_peak_if_radiative_eV": 1.04, "emission_width_at_300_K_eV": 0.17}}, "bader_charges": {"method": "Bader's partition of r²SCAN's density in our DFT code, on VASP's structures and spins, in units of e. They are usually much smaller than formal charges.", "by_the_cell's_charge": {"+1": {"guest": 1.82, "atom_that_it_replaces": 2.09, "nearest_neighbours": [{"element": "As", "count": 4, "mean_charge": -1.89, "in_the_perfect_crystal": -2.09}]}}}, "second_code": {"method": "Our DFT code repeated the stable states in r²SCAN as single points on VASP's structures and spins, with its own PAW files and its own energies of the elements. It then searched each for a lower electronic state, with the spin free and the atoms held. The structures, the band edges, any change in a larger supercell and any hydrogen-like estimate are taken from the first calculation, so those aren't checked. For a localised carrier only the closed shell at its structure was repeated, since its energy is taken from that.", "levels_above_valence_band": {"(+1/0)": {"VASP_eV": 1.14, "dft_eV": 1.14, "difference_as_percent_of_the_gap": 0.2}}, "formation_energy_from_the_elements_in_mid_gap": {"VASP_eV": 0.53, "dft_eV": 0.53, "difference_as_percent": -0.6}, "search_by_charge": {"+1": "It found no state more than 0.05 eV lower."}}}, "HSE06": {"method": {"name": "HSE06 supercell at one k-point, with the atoms relaxed from where r²SCAN left them after a search in PBEsol, and corrected for its size, with r²SCAN's changes of energy in a larger supercell of 128 atoms at four k-points", "program": "Our DFT code, after the semilocal runs in VASP 6.6.1, with our own scripts for the search, the relaxations and the size correction", "known_error": "As it's run here, against 33 measured levels of 4d and 5d metals on a site (21 in Si or Ge), this method was 0.12 eV off on average, or 10% of the gap (32% at worst), and mostly too high, where guessing mid-gap is 26% off. Any that it didn't find in the gap (6) count as at its edge. That passed our mark. As it's run here, 19 levels of single donors were 0.10 eV from measured ones on average, or 32% of their mean depth. It gave no value for 1 more, which may be the harder ones. The tests of the method as it's run here weren't blind: the calculation, and our rules for which values count, were refined after results on those cases had been seen, though nothing was fitted to them. With an earlier build of VASP, no larger supercell and the atoms held, a blind test missed our pass mark on 20 donors, whose depths were 0.13 eV from measured ones on average (59% of the mean depth)."}, "values": {"host_band_gap_eV": 1.66, "stable_charges": [1, 0], "further_charges_may_be_stable": true, "transition_levels": [{"charges": "+1/0", "above_valence_band_eV": 1.11, "below_conduction_band_eV": 0.56}], "capture_of_a_carrier": {"charge_before": 0, "captures": "hole", "zero_phonon_line_eV": 1.11, "relaxation_energy_eV": 0.12, "mean_phonon_energy_meV": 38, "huang_rhys_factor": 3.2, "classical_barrier_to_nonradiative_capture_eV": 2.03, "emission_peak_if_radiative_eV": 0.99, "emission_width_at_300_K_eV": 0.2}}}, "DD-RSH-CAM": {"method": {"name": "DD-RSH-CAM supercell at one k-point, with the atoms relaxed from where r²SCAN left them after a search in PBEsol, and corrected for its size, with r²SCAN's changes of energy in a larger supercell of 128 atoms at four k-points", "program": "Our DFT code, after the semilocal runs in VASP 6.6.1, with our own scripts for the search, the relaxations and the size correction", "known_error": "As it's run here, against 31 measured levels of 4d and 5d metals on a site (21 in Si or Ge), this method was 0.17 eV off on average, or 13% of the gap (32% at worst), and mostly too high, where guessing mid-gap is 25% off. Any that it didn't find in the gap (6) count as at its edge. That passed our mark. It gave no value for 2 more. As it's run here, 20 levels of single donors were 0.15 eV from measured ones on average, or 50% of their mean depth, and mostly too deep. The tests of the method as it's run here weren't blind: the calculation, and our rules for which values count, were refined after results on those cases had been seen, though nothing was fitted to them. With an earlier build of VASP, no larger supercell and the atoms held, a blind test missed our pass mark on 17 donors, whose depths were 0.19 eV from measured ones on average (79% of the mean depth)."}, "values": {"host_band_gap_eV": 1.78, "stable_charges": [1, 0], "further_charges_may_be_stable": true, "transition_levels": [{"charges": "+1/0", "above_valence_band_eV": 1.16, "below_conduction_band_eV": 0.62}], "capture_of_a_carrier": {"charge_before": 0, "captures": "hole", "zero_phonon_line_eV": 1.16, "relaxation_energy_eV": 0.12, "mean_phonon_energy_meV": 38, "huang_rhys_factor": 3.1, "classical_barrier_to_nonradiative_capture_eV": 2.32, "emission_peak_if_radiative_eV": 1.05, "emission_width_at_300_K_eV": 0.2}}}}, "agreement": "The functionals r²SCAN, HSE06 and DD-RSH-CAM agree that this defect can turn positive (a donor level), and that it is stable at a charge of +1 and 0. A level counts here however deep it is, and needn't dope the crystal. Further charges may be stable in each. The one level that can be compared is (+1/0): r²SCAN, HSE06 and DD-RSH-CAM put it 69%, 67% and 65% of the way up their gaps, and differ by 4% of the gap. These results aren't independent: the hybrids start from r²SCAN's structures and spins, or from each other's, and try no other charge, and r²SCAN takes HSE06's band edges.", "formation_energy_from_the_elements_in_mid_gap": {"about": "The guest comes from its element at 0 K, and any atom that it replaces returns to its own, so no compound limits their chemical potentials. The Fermi level is in the middle of HSE06's gap, and each method has its own lowest charge there. The elements have r²SCAN's structures and magnetic orders in each method, but for weak moments and moves worth under 0.05 eV, and any change that r²SCAN found in a larger supercell is added in each. Unless it's noted otherwise, the r²SCAN and rev-vdW-DF2 values are VASP's, shifted by our DFT code's difference from it on single points in r²SCAN. The HSE06 value comes from the same code and supercells as its levels, with no dispersion forces. The rev-vdW-DF2 value comes from single points in VASP on r²SCAN's structures and spins, at each charge within 0.5 eV of the lowest in r²SCAN. HSE06's and rev-vdW-DF2's formation energies haven't been checked against measurements. HSE06's value rests on elemental Zr, and a hybrid is poorly suited to a metal with partly filled d bands.", "r²SCAN": {"program": "VASP, shifted towards our DFT code", "charge": 1, "energy_eV": 0.53}, "HSE06": {"program": "our DFT code", "charge": 1, "energy_eV": 0.7, "by_charge_with_fermi_level_at_valence_band_top_eV": {"+1": -0.13, "0": 0.98}}, "rev-vdW-DF2": {"program": "VASP, shifted towards our DFT code", "charge": 1, "energy_eV": 0.84}, "agreement": {"on_the_sign": "they agree", "spread_eV": 0.31, "spread_as_percent_of_the_mean_size": 45}}, "explaining_quantities": {"about": "These are for the first supercell, and the charges that came out stable, except those whose energy is only an estimate. Each functional relaxes from the last one's structure, and stops once it's predicted to gain under 8 meV more (16 in r²SCAN, after its first step), so distances may be a few hundredths of an Å off its own minimum, or still the last one's. One k-point can split bonds that should be equal, by as much as 6% for a soft centre in a narrow gap, and so a splitting of that size doesn't show a real distortion. A guest's move off its site may be false too. Orbitals are Kohn–Sham ones at the supercell's one k-point, which misses the band edges, and count from that functional's own valence-band top with no correction for the cell's charge, so they aren't transition levels. The nearest atoms needn't all be bonded.", "host_band_edges_on_r²SCAN's_structure_with_the_mean_potentials_aligned": {"r²SCAN": {"valence_band_top_eV": 0.0, "conduction_band_bottom_eV": 1.37}, "HSE06": {"valence_band_top_eV": -0.25, "conduction_band_bottom_eV": 1.4}}, "host_static_permittivity_in_r²SCAN_principal_values": [10.5, 10.5, 10.5], "r²SCAN": {"moments_and_shares": "within VASP's atomic spheres", "nearest_atoms_of_the_replaced_atom_Å": {"As": [2.48, 2.48, 2.48, 2.49]}, "by_charge": {"+1": {"nearest_atoms_Å": {"As": [2.62, 2.62, 2.62, 2.63]}, "guest_off_its_site_Å": 0.07, "largest_move_of_a_host_atom_Å": 0.16, "the_cell's_moment_μB": 0, "highest_filled_orbital": {"eV": -0.23, "percent_on_the_guest": 1}, "lowest_empty_orbital": {"eV": 1.25, "percent_on_the_guest": 79}}, "0": {"nearest_atoms_Å": {"As": [2.63, 2.63, 2.63, 2.64]}, "guest_off_its_site_Å": 0.04, "largest_move_of_a_host_atom_Å": 0.18, "percent_of_the_trapped_carrier_on_the_guest": 80}}}, "HSE06": {"moments_and_shares": "Hirshfeld's and Voronoi's, in our DFT code", "nearest_atoms_of_the_replaced_atom_Å": {"As": [2.48, 2.49, 2.49, 2.49]}, "by_charge": {"+1": {"nearest_atoms_Å": {"As": [2.61, 2.61, 2.61, 2.62]}, "guest_off_its_site_Å": 0.07, "largest_move_of_a_host_atom_Å": 0.15, "the_cell's_moment_μB": 0, "highest_filled_orbital": {"eV": -0.25, "percent_on_the_guest": 1}, "lowest_empty_orbital": {"eV": 1.69, "percent_on_the_guest": 50}}, "0": {"nearest_atoms_Å": {"As": [2.63, 2.63, 2.64, 2.65]}, "guest_off_its_site_Å": 0.03, "largest_move_of_a_host_atom_Å": 0.18, "the_cell's_moment_μB": 1, "moment_on_the_guest_μB": 0.71, "highest_filled_orbital": {"eV": 0.93, "percent_on_the_guest": 60}, "lowest_empty_orbital": {"eV": 2.0, "percent_on_the_guest": 26}}}}, "DD-RSH-CAM": {"moments_and_shares": "Hirshfeld's and Voronoi's, in our DFT code", "nearest_atoms_of_the_replaced_atom_Å": {"As": [2.48, 2.49, 2.49, 2.49]}, "by_charge": {"+1": {"nearest_atoms_Å": {"As": [2.6, 2.61, 2.61, 2.62]}, "guest_off_its_site_Å": 0.07, "largest_move_of_a_host_atom_Å": 0.15, "the_cell's_moment_μB": 0, "highest_filled_orbital": {"eV": -0.25, "percent_on_the_guest": 1}, "lowest_empty_orbital": {"eV": 1.83, "percent_on_the_guest": 47}}, "0": {"nearest_atoms_Å": {"As": [2.63, 2.63, 2.64, 2.65]}, "guest_off_its_site_Å": 0.03, "largest_move_of_a_host_atom_Å": 0.18, "the_cell's_moment_μB": 1, "moment_on_the_guest_μB": 0.71, "highest_filled_orbital": {"eV": 0.87, "percent_on_the_guest": 60}, "lowest_empty_orbital": {"eV": 2.12, "percent_on_the_guest": 26}}}}}, "structure": {"host": {"relaxed_in": "r²SCAN", "relaxed_by": "our DFT code", "cell": {"a": 11.485}, "sites": [["Al", "16e", 0.13, 0.13, 0.13], ["Al", "16e", 0.6246, 0.6246, 0.6246], ["Sb", "4a", 0, 0, 0], ["As", "4b", 0.5, 0.5, 0.5], ["As", "24g", 0.5005, 0.25, 0.25]], "starting_structure": "an ordered model of a disordered alloy, made by putting other elements into a structure from the Materials Project or the Crystallography Open Database and relaxing it with the learned potential PET-OMat"}, "defect_in_r²SCAN": {"supercell_vectors_Å": [[0.0, 11.485, 0.0], [-11.485, 0.0, 0.0], [0.0, 0.0, 11.485]], "the_16_nearest_atoms_from_the_guest_by_charge_Å": {"+1": [["As", -1.48, -1.48, -1.58], ["As", -1.47, 1.58, 1.48], ["As", 1.58, -1.47, 1.48], ["As", 1.52, 1.52, -1.51], ["Al", -2.87, -2.87, -0.03], ["Al", 0.09, -2.93, 2.82], ["Al", -2.93, 0.09, 2.82], ["Al", 0.06, -2.87, -2.95], ["Al", -2.87, 0.06, -2.95], ["Al", -2.93, 2.9, 0.0], ["Al", 2.9, -2.94, 0.0], ["Al", 0.06, 2.97, 2.88], ["Al", 2.97, 0.06, 2.88], ["Al", 0.08, 2.88, -3.0], ["Al", 2.88, 0.08, -3.0], ["Al", 2.95, 2.95, -0.02]], "0": [["As", -1.51, 1.5, 1.53], ["As", -1.5, -1.54, -1.51], ["As", 1.55, -1.52, 1.49], ["As", 1.56, 1.49, -1.52], ["Al", 0.09, 2.81, -2.96], ["Al", -2.95, 2.82, 0.06], ["Al", -2.87, -0.04, -2.9], ["Al", 0.03, 2.88, 2.9], ["Al", 0.09, -2.97, 2.82], ["Al", 0.02, -2.91, -2.89], ["Al", -2.95, 0.03, 2.85], ["Al", -2.88, -2.93, -0.02], ["Al", 2.94, 2.88, -0.01], ["Al", 2.93, -0.04, 2.9], ["Al", 2.88, 0.04, -2.97], ["Al", 2.87, -2.99, 0.06]]}}}, "notes": {"on all the methods": ["Charges from +1 to −3 were calculated, in a supercell of 64 atoms whose images lie 11.5 Å apart. There, at one mean-value k-point, away from Γ, VASP relaxed 56 defect structures with PBEsol, and then, with r²SCAN, the best at each charge that the defect held. A relaxation stops, often at its first step in the second functional, once it is predicted to gain under 4 meV more in the first or 8 meV in the second (16 after its first step), and that gain is counted. One that runs out of steps may have up to 50 meV left. The size correction (after Kumagai and Oba) uses a static permittivity of 10.5. Of the structures in PBEsol, 12 began from random distortions on the reported site, at charges of +1, 0 and −1. Where PBEsol left other forms near the best there, the lowest few were relaxed in r²SCAN too. That stage found no clearly lower state that is counted. Each of two sites of Al had its own search through the charges. The numbers here are for the site Al2, on which the defect costs least in r²SCAN, to within 0.05 eV, at a charge of 0.", "The levels on the other site are only for information, and are from r²SCAN's energies in the first supercell, counted from HSE06's valence-band top. On Al1 it costs 0.11 eV more in mid-gap, and has (+1/0) at 1.33 eV.", "Only the nearest neighbours are listed, so longer bonds may be left out.", "An element's sites are numbered in the order in which the structure lists them.", "Every value leaves out spin–orbit coupling, which in r²SCAN narrows the host's gap by 0.13 eV (9%).", "The host was relaxed with its symmetry kept. On a coarser k-mesh that both codes took, VASP's gap with the supercell's PAW files differs from our DFT code's in HSE06 by +0.020 eV (+1.2%), and in DD-RSH-CAM by +0.085 eV (+4.8%). The conduction-band bottom is set by our DFT code's gap, so depths below it from VASP's cells would change by as much against VASP's own.", "DD-RSH-CAM's share of exact exchange comes from the electronic permittivity in r²SCAN, and wasn't made self-consistent. Fitted to the screening in the random-phase approximation on r²SCAN's bands, its inverse range is 1.18 Å⁻¹.", "The search can still miss a lower structure. In 91 settled defects of a random sample, twelve further random starting structures at each charge that they held lowered the least energy at some Fermi level by over 0.1 eV in 11, in r²SCAN's first supercell. The median of those falls was 0.4 eV (17% of the gap), and the largest 1.9 eV. Counting unstable charges too, 27 of 424 states fell by over 0.1 eV. This record's values include no such further random structures.", "To scale any error here, 0.1 eV is 6% of this crystal's gap in HSE06. The tests and other runs of ours that the methods' notes cite mostly used earlier builds of the programs."], "on r²SCAN": ["Aligned by the mean electrostatic potential, HSE06's valence-band top lies 0.25 eV below r²SCAN's, and its conduction-band bottom 0.03 eV above r²SCAN's, whose gap is 1.37 eV with the supercell's settings. Unless it is said below, a deep level stays put while those edges move, so its depth changes by that edge's shift.", "With r²SCAN, VASP also relaxed the states that are stable or nearly so in a larger supercell, of 128 atoms whose images lie 16.2 Å apart, and corrected them likewise. That changed their energies by +0.01 eV at +1, +0.01 eV at 0, −0.05 eV at 0 with the electron trapped and +0.09 eV at −1. In that cell they and the perfect crystal were last relaxed with four k-points in place of one, which by itself changed their energies by up to 0.02 eV, except that a state with a trapped or a widely spread carrier kept one, and takes that change from a state without it. But at −1 the run with four can't be used, as it didn't finish, moved the far atoms too or brought one of the defect's levels into a band. So the energy there is less sure, and takes that change from the nearest charge that has its own. The results include those changes, while the structures and the relaxation that follows a capture are the first cell's. Any other charge takes the change of the nearest one that was repeated without a trapped carrier. Counting from the valence-band top, the first cell alone gave (+1/0) at 1.19 eV.", "At the level (+1/0) the electron is localised on a single Zr (one with 4 As neighbours). Its energy is taken from the orbital that it fills, in the distorted cell with that orbital empty, since r²SCAN would spread it out, and moves with the conduction-band bottom from r²SCAN to HSE06. It isn't known whether the defect can turn negative, since no starting structure put a second electron into the first one's distortion.", "At a charge of +1, it has 4 As at 2.62 Å, where Al had 4 As at 2.48 Å. At a charge of 0 the defect has the localised electron. 80% of its orbital is on one Zr. The Zr's 4 bonds to As, of 2.62 Å, lengthen by 0.01 Å.", "These energies put the crystal 20 meV per atom above its competing phases of other formulas, which is within the functional's error, so it is taken as level with them, which narrows the chemical potentials' range or fixes them.", "At a charge of 0 the defect can capture a hole from the valence-band top, which frees 1.14 eV. The atoms then move, by 1.2 amu^½ Å in mass-weighted distance, and give 0.10 eV to phonons, so the emission peaks at 1.04 eV. Of that relaxation, 0.03 eV is the correction for the cell's size, mostly for the ions' polarisation beyond it. The motion and its forces are only those within the cell. They relax too little within the cell for the phonons' energy to be told from noise, but by a classical estimate the band is 0.17 eV wide at half its height at 300 K. As it came, that energy is 38 meV, for a Huang–Rhys factor of 2.7, which is only for information. The two states' parabolas cross 2.6 eV up, which is the classical barrier to capture without light. Any error in HSE06's gap passes into these energies. This isn't the light of a transition within Zr's own d or f shells, which wasn't calculated. With so little relaxation the barrier can't be told from noise either. In our tests of an earlier version of this method in GaN, emission peaks were 0.15 to 0.9 eV too low, or 4 to 26% of its gap. This capture's relaxation rests on one k-point in the first supercell, and has no usable check on more. ", "Where Zr has a partly filled d or f shell, its levels are less sure, since r²SCAN misplaces such a shell.", "With the Fermi level at the valence-band top, the formation energy is 6.72 eV at a charge of −2 and 9.47 eV at −3. By these runs those charges are never stable, and in a larger cell the defect may not keep them.", "The chemical potentials rest on energies at 0 K in r²SCAN, by our DFT code, of the elements, the host and any competing phases, each relaxed within its symmetry and searched for lower magnetic states in small cells. Those phases were picked from lists of known and predicted crystals by earlier calculations and learned potentials' estimates, so one may have been missed. Unmeasured cells that seem to be only the host with a little of the guest weren't counted.", "The formation energy depends only on the difference between the two chemical potentials, and other pairs may give the same."], "on HSE06": ["Our DFT code then relaxed the perfect cell and six of the defect's structures in HSE06, on the same lattice. The perfect cell's atoms moved by up to 0.01 Å, which gained 0.00 eV, and the defect's structures were given the same moves beforehand. The valence-band top and the gap of 1.66 eV are HSE06's by our DFT code for the crystal's own cell, whose atoms were relaxed likewise, but on a k-mesh and with its symmetry kept. That widened the gap by 0.01 eV.", "At each structure's end our DFT code searched for a lower electronic state, with the net spin free. The atoms were held in that search, so it can miss a state that is lower only once they have moved. At a charge of −3 it found a state 0.07 eV lower, with a net moment of 2.0 μB, which isn't counted, since a carrier is in a band or a wide orbital there, which gains too much by exchange with itself in so small a cell.", "With r²SCAN, VASP also relaxed the states that are stable or nearly so in a larger supercell, of 128 atoms whose images lie 16.2 Å apart, and corrected them likewise. That changed their energies by +0.01 eV at +1, −0.05 eV at 0 and +0.09 eV at −1. In that cell they and the perfect crystal were last relaxed with four k-points in place of one, which by itself changed their energies by up to 0.02 eV, except that a state with a trapped or a widely spread carrier kept one, and takes that change from a state without it. But at −1 the run with four can't be used, as it didn't finish, moved the far atoms too or brought one of the defect's levels into a band. So the energy there is less sure, and takes that change from the nearest charge that has its own. HSE06 wasn't run in that cell, and its energies at those charges are given the same changes. Any other charge takes the change of the nearest one that was repeated without a trapped carrier. Where its own electron is spread and not trapped, that state takes the change of the one without it.", "As the Fermi level rises through the gap, the defect's charge goes from +1 to 0. (+1/0) lies 1.11 eV above the valence-band top and 0.56 eV below the conduction-band bottom. No negative state was found to be stable in the gap (but no starting structure put a second electron into the first one's distortion).", "Counting from the valence-band top, the study from r²SCAN's energies, in HSE06's gap of 1.65 eV on r²SCAN's structure, has (+1/0) at 1.14 eV. That study's energy at a charge of 0 isn't plain r²SCAN's, whose self-interaction tends to spread a carrier. The trapped electron's energy is taken from its orbital, as calculated in the same structure without that carrier.", "At a charge of +1, it has 4 As at 2.61 Å, where Al had 4 As at 2.49 Å. At a charge of 0, with one unpaired electron and 71% of the atoms' spin on one Zr, it has 4 As at 2.64 Å, where Al had 4 As at 2.49 Å.", "The defect's own relaxation in HSE06 gained 0.02 eV at +1, 0.03 eV at 0, 0.02 eV at −1, 0.03 eV at −2 and 0.02 eV at −3. With self-interaction taken out, the study in r²SCAN traps an electron 0.51 eV from the conduction-band bottom, at a charge of 0. Methods can differ by half an eV or more on such a carrier, even on one structure.", "At a charge of 0 the defect can capture a hole from the valence-band top, which frees 1.11 eV. The atoms then move, by 1.2 amu^½ Å in mass-weighted distance, and give 0.12 eV to phonons, so the emission peaks at 0.99 eV. Of that relaxation, 0.03 eV is the correction for the cell's size, mostly for the ions' polarisation beyond it. The motion and its forces are only those within the cell. By the forces that set off that motion, the phonons' mean energy is 38 meV, and so the Huang–Rhys factor is 3.2. That makes the band 0.16 eV wide at half its height in the cold, and 0.20 eV at 300 K. The two states' parabolas cross 2.0 eV up, which is the classical barrier to capture without light. Any error in HSE06's gap passes into these energies. Stiff modes rule the phonons' mean energy, so the Huang–Rhys factor is a lower bound. This isn't the light of a transition within Zr's own d or f shells, which wasn't calculated. This hybrid's light, as it's calculated here, wasn't checked against measurement. This capture's relaxation rests on one k-point in the first supercell, and has no usable check on more. ", "Where Zr has a partly filled d or f shell, its levels are less sure, since its starting structures and spins come from semilocal functionals, and a hybrid too can misplace such a shell."], "on DD-RSH-CAM": ["Our DFT code then relaxed the perfect cell and six of the defect's structures in DD-RSH-CAM, on the same lattice. The perfect cell's atoms moved by up to 0.01 Å, which gained 0.00 eV, and the defect's structures were given the same moves beforehand. The valence-band top and the gap of 1.78 eV are DD-RSH-CAM's by our DFT code for the crystal's own cell, whose atoms were relaxed likewise, but on a k-mesh and with its symmetry kept. That hardly changed the gap. DD-RSH-CAM's share of exact exchange falls from 100% at short range to 12% at long range, which is the inverse of the crystal's electronic permittivity, and is half way between at 0.4 Å.", "At each structure's end our DFT code searched for a lower electronic state, with the net spin free. The atoms were held in that search, so it can miss a state that is lower only once they have moved. At a charge of −3 it found a state 0.08 eV lower, with a net moment of 2.0 μB, which isn't counted, since a carrier is in a band or a wide orbital there, which gains too much by exchange with itself in so small a cell.", "With r²SCAN, VASP also relaxed the states that are stable or nearly so in a larger supercell, of 128 atoms whose images lie 16.2 Å apart, and corrected them likewise. That changed their energies by +0.01 eV at +1, −0.05 eV at 0 and +0.09 eV at −1. In that cell they and the perfect crystal were last relaxed with four k-points in place of one, which by itself changed their energies by up to 0.02 eV, except that a state with a trapped or a widely spread carrier kept one, and takes that change from a state without it. But at −1 the run with four can't be used, as it didn't finish, moved the far atoms too or brought one of the defect's levels into a band. So the energy there is less sure, and takes that change from the nearest charge that has its own. DD-RSH-CAM wasn't run in that cell, and its energies at those charges are given the same changes. Any other charge takes the change of the nearest one that was repeated without a trapped carrier. Where its own electron is spread and not trapped, that state takes the change of the one without it.", "As the Fermi level rises through the gap, the defect's charge goes from +1 to 0. (+1/0) lies 1.16 eV above the valence-band top and 0.62 eV below the conduction-band bottom. No negative state was found to be stable in the gap (but no starting structure put a second electron into the first one's distortion).", "Counting from the valence-band top, the study from r²SCAN's energies, in HSE06's gap of 1.7 eV, has (+1/0) at 1.14 eV. That puts (+1/0) 0.51 eV below HSE06's conduction-band bottom. That study's energy at a charge of 0 isn't plain r²SCAN's, whose self-interaction tends to spread a carrier. The trapped electron's energy is taken from its orbital, as calculated in the same structure without that carrier.", "At a charge of +1, it has 4 As at 2.61 Å, where Al had 4 As at 2.48 Å. At a charge of 0, with one unpaired electron and 71% of the atoms' spin on one Zr, it has 4 As at 2.64 Å, where Al had 4 As at 2.48 Å.", "The defect's own relaxation in DD-RSH-CAM gained 0.02 eV at +1, 0.02 eV at 0, 0.02 eV at −1, 0.02 eV at −2 and 0.02 eV at −3. With self-interaction taken out, the study in r²SCAN traps an electron 0.51 eV from the conduction-band bottom, at a charge of 0. Methods can differ by half an eV or more on such a carrier, even on one structure.", "At a charge of 0 the defect can capture a hole from the valence-band top, which frees 1.16 eV. The atoms then move, by 1.2 amu^½ Å in mass-weighted distance, and give 0.12 eV to phonons, so the emission peaks at 1.05 eV. Of that relaxation, 0.03 eV is the correction for the cell's size, mostly for the ions' polarisation beyond it. The motion and its forces are only those within the cell. By the forces that set off that motion, the phonons' mean energy is 38 meV, and so the Huang–Rhys factor is 3.1. That makes the band 0.16 eV wide at half its height in the cold, and 0.20 eV at 300 K. The two states' parabolas cross 2.3 eV up, which is the classical barrier to capture without light. Any error in DD-RSH-CAM's gap passes into these energies. Stiff modes rule the phonons' mean energy, so the Huang–Rhys factor is a lower bound. This isn't the light of a transition within Zr's own d or f shells, which wasn't calculated. This hybrid's light, as it's calculated here, wasn't checked against measurement. This capture's relaxation rests on one k-point in the first supercell, and has no usable check on more. ", "Where Zr has a partly filled d or f shell, its levels are less sure, since its starting structures and spins come from semilocal functionals, and a hybrid too can misplace such a shell."]}, "run_times": ["HSE06 single point, with a search for lower states, in our DFT code, 2 runs (64 atoms): 121 to 238 s each on 8 vCPUs (AMD EPYC, Intel Xeon).", "HSE06 relaxation, with a search for lower states, in our DFT code, 8 runs (64 atoms): 130 to 2,163 s each on 8 vCPUs (AMD EPYC, Intel Xeon).", "HSE06 band edges of the host in our DFT code (16 atoms): 17 s on 16 vCPUs (AMD EPYC).", "HSE06 relaxation of the host's own cell in our DFT code (16 atoms): 30 s on 8 vCPUs (AMD EPYC).", "HSE06 band edges of the host in our DFT code (16 atoms): 30 s on 8 vCPUs (AMD EPYC).", "DD-RSH-CAM single point, with a search for lower states, in our DFT code, 2 runs (64 atoms): 100 to 166 s each on 8 vCPUs (AMD EPYC).", "DD-RSH-CAM relaxation, with a search for lower states, in our DFT code, 8 runs (64 atoms): 114 to 3,426 s each on 8 vCPUs (AMD EPYC, Intel Xeon).", "DD-RSH-CAM band edges of the host in our DFT code (16 atoms): 21 s on 16 vCPUs (AMD EPYC).", "DD-RSH-CAM relaxation of the host's own cell in our DFT code (16 atoms): 45 s on 8 vCPUs (AMD EPYC).", "HSE06 single point of a reference in our DFT code, 2 runs (1 to 2 atoms): 11 to 18 s each on 8 vCPUs (AMD EPYC).", "r²SCAN single point, with a search for lower states, in our DFT code, 3 runs (64 atoms): 39 to 60 s each on 8 vCPUs (AMD EPYC, Intel Xeon).", "r²SCAN single point of a reference in our DFT code, 2 runs (1 to 2 atoms): 2 to 11 s each on 8 vCPUs (AMD EPYC, Intel Xeon)."]}